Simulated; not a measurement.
{"formula": "SrBi4Cu3O12", "space_group": "Im-3", "property": "magnetic ground state among collinear orders", "method": {"name": "r²SCAN+U (U = 3 eV on Cu)", "program": "dft", "known_error": "It can choose the wrong order, or give one to a crystal that really has none, and on three antiferromagnets of divalent Cu in our tests, r²SCAN with a U made the strongest coupling 1.3 to 1.9 times the measured one. Its competing phases and elements may have used any of our builds. Put on one zero, their energies agreed within 0.13 meV per atom in nine of ten, but about one magnetic run in fifty ended in another state."}, "notes": ["The moments are spins alone, and a site's is that within a sphere whose radius is about 0.4 of its atom's shortest bond.", "The values with spin–orbit coupling rest on a further run, with no atom moved and the spins started along c. All the others leave it out."], "caution": "Some of these results are doubtful; see the notes after them.", "structure": {"cell": {"a": 8.111}, "sites": [["Sr", "2a", 0, 0, 0], ["Bi", "8c", 0.25, 0.25, 0.25], ["Cu", "6b", 0, 0.5, 0.5], ["O", "24g", 0, 0.1602, 0.3165]], "relaxed_in": "r²SCAN+U (U = 3 eV on Cu)", "starting_structure": "a calculated one from the Alexandria database"}, "values": {"magnetic_order": "antiferromagnetic", "kind_of_order_is_decided_in_this_method": true, "net_moment_μB_per_formula_unit": 0.0, "site_moments_μB": {"Cu": [0.62, -0.62], "O": [0.06, -0.06]}, "with_spin_orbit": {"sizes_of_spin_moments_μB": {"Cu": 0.61}}, "without_it_on_the_same_k_points": {"sizes_of_spin_moments_μB": {"Cu": 0.61}}, "list_of_orders": [{"order": "the ground state's order (spins opposed in all of the Cu–Cu pairs at 4.06 Å)", "energy_meV_per_magnetic_atom": -13.0}, {"order": "spins opposed in 1/3 of the Cu–Cu pairs at 4.06 Å", "energy_meV_per_magnetic_atom": -2.6}, {"order": "parallel spins", "energy_meV_per_magnetic_atom": 0}, {"order": "spins opposed in 2/3 of the Cu–Cu pairs at 4.06 Å", "energy_meV_per_magnetic_atom": 2.8}]}, "ground_state": {"method": "r²SCAN+U", "program": "dft", "energy_above_hull_meV_per_atom": 76}, "notes_on_the_results": {"notes": ["By their coarse meshes of k-points, the list's energies can be several meV off.", "Spins are opposed in all of the Cu–Cu pairs at 4.06 Å and in none at 5.74 Å. The spins form alternating (111) layers, 2.3 Å apart.", "This is the lowest state found from five collinear starts. The list's distances and energies, per Cu, are from rougher runs with fewer k-points, on the structure relaxed from parallel spins. With the full k-points, and relaxed only where that promised a gain, this state lies 16.2 meV per Cu below parallel spins. Relaxing this order promised next to no gain, so its structure is the one to which the parallel start relaxed. The list leaves out the state without moments, which lies at +256.", "The electrons with a U may settle in several states, and this is the lowest that a search found in this cell.", "The crystal comes out as a metal with its U, which suits insulators: a U favours moments, and an order of charges or orbitals that would open a gap can be missed."]}}